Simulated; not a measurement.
{"formula": "Sc2Pd2Sn", "space_group": "R-3m", "property": "orbital make-up of the electronic states", "method": {"name": "r²SCAN, with Löwdin's projections of the states", "program": "our DFT code", "known_error": "In our tests on 61 crystals, our DFT code and VASP agreed within 0.05 eV on a centre and 1 point on a share nine times in ten, but another choice of orbitals often changes a share by 10 to 60% of itself, and typically moves a centre by 0.1 eV, or by 0.3 for an early metal's d and 0.7 for a metal's p."}, "notes": ["Our DFT code projects the states on free atoms' orbitals, made orthogonal by Löwdin's method, and our own script averages over energy, so counts and shares are approximate.", "A shell's centre is the mean energy of the middle 80% of its filled states, over all its element's atoms, and its marks are the means around their 10% and 90% points. Its count includes its share of the bonds, so a formally empty shell has one too.", "Energies are from the Fermi level, and states are counted down to −12 eV, or −17 for Sc 3d, Sn 5s and Sn 5p. A shell may have gaps between its marks, so its centre is a mean and needn't be a level. Weight in a distant band can pull a mark far out, and the centre too.", "Densities of states are of both spins, and are converged to about 5%, except beside narrow peaks and in dips. Those at the Fermi level are averaged over about 0.1 eV, so beside a steep edge they take in its tail.", "The rest of the states lies in shells that aren't named, such as most elements' outer s, or in no orbital, as between the atoms. Most metals' empty p shells aren't projected on, so their neighbours' counts and shares take in part of that weight.", "The d shell of Sc is wide enough to take in part of the neighbours' states, so its weight in the filled states and at the Fermi level can be too high.", "These states are calculated without spin–orbit coupling, which would split Sn 5p."], "caution": "The crystal's structure or ground state is in some doubt; see the notes after the results.", "structure": {"cell": {"a": 4.62, "c": 14.863}, "sites": [["Sc", "6c", 0, 0, 0.2169], ["Pd", "6c", 0, 0, 0.4074], ["Sn", "3a", 0, 0, 0]], "relaxed_in": "r²SCAN", "starting_structure": "a calculated one from the Alexandria database"}, "values": {"filled_shells": {"Sc 3d": {"electrons_per_atom": 1.8, "centre_eV": -2.22, "lower_mark_eV": -5.0, "upper_mark_eV": -0.4}, "Pd 4d": {"electrons_per_atom": 9.3, "centre_eV": -3.56, "lower_mark_eV": -4.6, "upper_mark_eV": -2.0}, "Sn 5s": {"electrons_per_atom": 1.4, "centre_eV": -8.06, "lower_mark_eV": -9.1, "upper_mark_eV": -2.8}, "Sn 5p": {"electrons_per_atom": 3.3, "centre_eV": -3.08, "lower_mark_eV": -5.3, "upper_mark_eV": -0.7}}, "states_at_the_fermi_level_per_eV_per_atom": 0.19, "mean_states_per_eV_per_atom_in_ranges_from_the_fermi_level": {"−1.5 to 0 eV": 0.53, "−0.3 to 0 eV": 0.2, "0 to 0.3 eV": 0.25, "0 to 1.5 eV": 0.72}, "shares_at_the_fermi_level_percent": {"Sc 3d": 74, "Pd 4d": 11, "Sn 5p": 8, "the rest": 7}, "states_at_the_fermi_level_per_eV_per_atom_of_its_element": {"Sc 3d": 0.36, "Pd 4d": 0.051, "Sn 5s": 0.004, "Sn 5p": 0.08}}, "ground_state": {"method": "r²SCAN", "program": "our DFT code", "energy_above_hull_meV_per_atom": 46, "magnetic_order": "none"}, "notes_on_the_results": {"notes": ["Within 1.5 eV of the Fermi level the density of states, per eV and atom and averaged over about 0.1 eV, is highest (1.27) at +0.80 eV. Within 1.5 eV of the Fermi level it is lowest (0.18) at +0.05 eV.", "The remaining notes are on the crystal's structure and ground state.", "The crystal lies 46 meV per atom above another structure of this formula, one built by analogy with a form of Sc₂Ni₂Sn, in space group P4/mbm."]}, "run_times": {"this_property": ["Our DFT code, r²SCAN single point with density of states (5 atoms, 9×9×9 k-mesh, 17×17×17 k-mesh for the density of states): 15 s on 16 vCPUs (Intel Xeon)."]}}